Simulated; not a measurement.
{"formula": "Cs2TlAlF6", "space_group": "Fm-3m", "property": "spin–orbit splittings at the band edges", "method": {"name": "r²SCAN with spin–orbit coupling", "program": "dft", "known_error": "In our tests on 11 semiconductors with no atom heavier than tellurium, r²SCAN's split-off energies were typically 5% under the measured ones (in Carrier and Wei, arXiv:cond-mat/0403409), while its gaps are usually too narrow, and its spin splittings have had only one test against measurement (Sakano et al., arXiv:1205.3005)."}, "notes": ["The bands, and so the gap, were made self-consistent with spin–orbit coupling, with no atom moved.", "The crystal has an inversion, which with time reversal keeps every level twofold, so no band's spins are split.", "Coordinates of k are in the reciprocal axes of the conventional cell.", "The remaining notes are on the crystal's structure and ground state.", "Without spin–orbit coupling, the gap in r²SCAN of a halide of Tl or Pb is typically about 10% too narrow.", "With spin–orbit coupling a gap in r²SCAN is usually too narrow, so it needn't be nearer the real one than the gap without."], "values": {"r²SCAN_gap_without_the_coupling_eV": 6.08, "r²SCAN_gap_with_the_coupling_eV": 5.36, "valence_top_at": "near k = (1, 0.09, 0.08)", "conduction_bottom_at": "Γ", "valence_spin_splitting_meV": 0, "valence_spin_splitting_coefficient_α_eV_Å": 0, "conduction_spin_splitting_meV": 0, "conduction_spin_splitting_coefficient_α_eV_Å": 0}, "structure": {"cell": {"a": 9.043}, "sites": [["Cs", "8c", 0.25, 0.25, 0.25], ["Tl", "4a", 0, 0, 0], ["Al", "4b", 0.5, 0.5, 0.5], ["F", "24e", 0.2985, 0, 0]], "relaxed_in": "r²SCAN", "starting_structure": "a calculated one from the Materials Project"}, "ground_state": {"method": "r²SCAN", "program": "dft", "energy_above_hull_meV_per_atom": 0, "magnetic_order": "none"}, "notes_on_the_results": {"notes": ["Without the coupling, neither edge is a threefold level that lies clear of the other bands, so no split-off energy is given."]}, "run_times": {"this_property": ["r²SCAN+SOC single point with band energies (10 atoms, 4×4×4 k-mesh, with a search for the band edges over many further k-points): 7 s on 16 vCPUs (AMD EPYC)."]}}